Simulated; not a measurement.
{"formula": "Zn4MnTe4Se", "space_group": "I-4", "property": "effective masses", "method": {"name": "r²SCAN+rVV10 without spin–orbit coupling or phonons, as the bare bands' conductivity masses, averaged over each edge's carriers at 300 K", "program": "The DFT code and BoltzTraP2 26.3.1", "known_error": "We have no test on magnets, whose masses depend strongly on the functional."}, "notes": ["A carrier's mass is the harmonic mean over directions.", "The distance to the next band is the least at one k-point, among the states within 0.1 eV of the edge.", "Spin–orbit coupling on its heavy atoms can change the masses markedly.", "Spin–orbit coupling splits a degenerate valence top, and can make the holes' density-of-states mass lighter.", "The moments are held in their order, which a real crystal may have lost at 300 K. Another order, even of nearly the same energy, can halve or double a heavy mass.", "The remaining notes are on the crystal's structure and ground state.", "Without a U, the gap in r²SCAN+rVV10 of a compound with moments on an open d shell can be several times too narrow.", "With spin–orbit coupling a gap in r²SCAN+rVV10 is usually too narrow, so it needn't be nearer the real one than the gap without.", "r²SCAN+rVV10 can choose the wrong magnetic order, or give one to a crystal that really has none."], "caution": "The crystal's structure or ground state is in some doubt; see the notes after the results.", "values": {"electron_mass_mₑ": 0.64, "electron_masses_by_direction_mₑ": {"in the ab plane": 0.62, "along c": 0.68}, "electron_density_of_states_mass_mₑ": 0.52, "effective_density_of_conduction_states_at_300_K_per_cm3": 9.5e+18, "distance_to_the_next_conduction_band_of_its_spin_eV": 0.11, "hole_mass_mₑ": 0.8, "hole_masses_by_direction_mₑ": {"in the ab plane": 0.84, "along c": 0.73}, "hole_density_of_states_mass_mₑ": 1.8, "effective_density_of_valence_states_at_300_K_per_cm3": 6e+19, "distance_to_the_next_valence_band_of_its_spin_eV": 0.0}, "structure": {"cell": {"a": 9.534, "c": 6.04}, "sites": [["Zn", "8g", 0.0953, 0.3108, 0.4849], ["Mn", "2a", 0, 0, 0], ["Te", "8g", 0.1028, 0.7927, 0.7426], ["Se", "2c", 0, 0.5, 0.25]], "relaxed_in": "r²SCAN+rVV10", "starting_structure": "a calculated one, made by putting other elements into a structure from the Materials Project or the Crystallography Open Database and relaxing it with the learned potential PET-OMat"}, "ground_state": {"method": "r²SCAN+rVV10", "program": "dft", "energy_above_hull_meV_per_atom": 38, "magnetic_order": "antiferromagnetic"}, "notes_on_the_results": {"notes": ["Two bands of one spin meet at the valence top.", "The magnetic cell is twice as large as the crystal's primitive cell. That folds the bands, so the next band can be the same one, brought from another wavevector.", "The remaining notes are on the crystal's structure and ground state.", "The ground state's band edges weren't searched for again with spin–orbit coupling, so its gap with that may be too wide."]}, "run_times": {"this_property": ["r²SCAN+rVV10 single point with band energies, 6 runs (20 atoms, 80 k-points, spin-polarised): from 43 s (bands at 18 k-points) to 4.4 min (bands at 320 k-points) on 16 vCPUs (AMD EPYC), summing to 20 min.", "BoltzTraP2, band interpolation and Boltzmann transport (20 atoms, 16 bands, 630 irreducible k-points): 20 s on 4 vCPUs (Intel Xeon).", "Together these used 5.3 vCPU-hours."]}}